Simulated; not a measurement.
{"formula": "ZnSeO3", "space_group": "Pnma", "property": "point defect", "of": {"defect": "C on O's site", "site": ["O", "8d", 0.1878, 0.0777, 0.3679]}, "method": {"name": "DD-RSH-CAM supercell at one k-point, with the atoms held where r²SCAN left them after a search in PBEsol, and corrected for its size", "program": "VASP 6.6.1, with our DFT code for the band gap and the permittivities, and pydefect 0.10.1 for the correction", "known_error": "Four deep acceptors' levels were 0.4 to 1.2 eV deeper than measured."}, "notes": ["In our tests on nine oxides of Zn, Cd or main-group metals, DD-RSH-CAM's gap was always wider than the measured one, by 0.7 eV on average. So this gap may be too wide, and levels may lie nearer one edge or both than is given.", "The remaining notes are on the crystal's structure and ground state.", "A real form can lie above another if it is made at high pressure or temperature. DFT can also misrank two forms, as r²SCAN puts rutile above anatase, and hcp Co above bcc.", "The gap in r²SCAN is typically 20 to 30% too narrow, by our tests."], "caution": "Some of these results are doubtful; see the notes after them.", "structure": {"cell": {"a": 5.929, "b": 7.661, "c": 5.046}, "sites": [["Zn", "4a", 0, 0, 0], ["Se", "4c", 0.0271, 0.25, 0.484], ["O", "4c", 0.0743, 0.25, 0.8203], ["O", "8d", 0.1878, 0.0777, 0.3679]], "relaxed_in": "r²SCAN", "starting_structure": "a calculated one from the Materials Project"}, "values": {"host_band_gap_eV": 6.33, "stable_charges": [4, 2, 0, -1, -2], "further_charges_may_be_stable": true, "transition_levels": [{"charges": "+4/+2", "above_valence_band_eV": 2.38, "below_conduction_band_eV": 3.95}, {"charges": "+2/0", "above_valence_band_eV": 2.95, "below_conduction_band_eV": 3.37}, {"charges": "0/-1", "above_valence_band_eV": 3.16, "below_conduction_band_eV": 3.16}, {"charges": "-1/-2", "above_valence_band_eV": 3.79, "below_conduction_band_eV": 2.53}]}, "ground_state": {"method": "r²SCAN", "program": "our DFT code", "energy_above_hull_meV_per_atom": 44, "magnetic_order": "none"}, "notes_on_the_results": {"notes": ["Charges from +4 to −2 were calculated, in a supercell of 80 atoms whose images lie 10.1 Å apart. There, at one mean-value k-point, away from Γ, VASP relaxed 22 defect structures with PBEsol, and then, with r²SCAN, the best at each charge that the defect held. A relaxation stops, often at its first step in the second functional, once it is predicted to gain under 4 meV more in the first or 8 meV in the second, and that gain is counted. One that runs out of steps may have up to 50 meV left. The size correction (after Kumagai and Oba) uses a static permittivity of 10 to 21 by axis. Of two sites it is on the one that is lowest at a charge of −2, by 0.49 eV in PBEsol. Its other charges were started only there, and on another site its levels may differ.", "VASP then ran DD-RSH-CAM on eight of the defect's structures and on the perfect cell, with the atoms held. Those are the states that were stable in r²SCAN or might become so, and the hybrid hasn't tested any other charge. The valence-band top is the perfect cell's highest level, moved by r²SCAN's step from its k-point to the true top, and the gap of 6.3 eV is DD-RSH-CAM's by our DFT code. DD-RSH-CAM's share of exact exchange falls from 100% at short range to 24% at long range, which is the inverse of the crystal's electronic permittivity, and is half way between at 0.3 Å.", "As the Fermi level rises through the gap, the defect's charge goes from +4 to +2, then 0, then −1, then −2. (+4/+2) lies 2.38 eV above the valence-band top and 3.95 eV below the conduction-band bottom. It takes more than one electron at once (negative U), and there the charge +3 lies 0.18 eV higher. (+2/0) lies 2.95 eV above the valence-band top and 3.37 eV below the conduction-band bottom. It takes more than one electron at once (negative U), and there the charge +1 lies 0.14 eV higher. (0/−1) lies 3.16 eV above the valence-band top and 3.16 eV below the conduction-band bottom. (−1/−2) lies 3.79 eV above the valence-band top and 2.53 eV below the conduction-band bottom.", "Counting from the valence-band top, the study from r²SCAN's energies, in HSE06's gap of 5.2 eV, has (+4/+2) at 1.54 eV; (+2/0) at 2.18 eV; (0/−1) at 2.27 eV; (−1/−2) at 2.78 eV. That puts (+4/+2) 3.64 eV, (+2/0) 3.00 eV, (0/−1) 2.90 eV and (−1/−2) 2.40 eV below HSE06's conduction-band bottom.", "At a charge of −2, it has 2 Se at 1.85 to 2.00 Å and 2 Zn at 2.02 to 2.11 Å, where O had 1 Se at 1.73 Å and 2 Zn at 2.06 to 2.25 Å, and lies 0.3 Å off the site. At a charge of −1, with one unpaired electron and 64% of the atoms' spin on one C, it has 1 Se at 1.81 Å and 2 Zn at 1.98 to 2.04 Å, where O had 1 Se at 1.73 Å and 1 Zn at 2.06 Å. At a charge of 0, it has 1 O at 1.53 Å, 1 Se at 1.88 Å and 1 Zn at 2.07 Å, where O had 1 Se at 1.73 Å and 1 Zn at 2.06 Å, and lies 0.5 Å off the site, and one O atom has moved 0.9 Å towards the defect's site. At a charge of +2, it has 1 O at 1.24 Å, where O had 1 Se at 1.73 Å and 1 Zn at 2.06 Å (of which 1 Zn is now 3.28 Å away and 1 Se is now 2.02 Å away), and lies 1.1 Å off the site, and one O atom has moved 0.9 Å towards the defect's site. At a charge of +4, it has 1 O at 1.16 Å, where O had 1 Se at 1.73 Å and 1 Zn at 2.06 Å (of which 1 Zn is now 3.36 Å away and 1 Se is now 2.44 Å away), and lies 1.3 Å off the site, and 2 Se atoms have moved 0.9 Å off their sites.", "At a charge of +3, DD-RSH-CAM leaves a force of 2.7 eV/Å, net of any in the perfect cell, on an atom of a localised state that misses being stable by 0.18 eV, so that state might gain up to some tenths of an eV by relaxing.", "No charge more positive than +4 was calculated, though it may reach one, so a level may be missing. Only the nearest neighbours are listed, so longer bonds may be left out.", "The remaining notes are on the crystal's structure and ground state.", "The crystal lies 44 meV per atom above another structure of this formula, a measured one (COD 9017370) in space group Pbca."]}, "run_times": {"this_property": ["Our DFT code, r²SCAN DFPT permittivity and Born charges with their ground state (20 atoms, 54 k-points, further k-points of its own for the field's response): 12 s on 16 vCPUs (AMD EPYC).", "Our DFT code, RPA@r²SCAN dielectric matrix at one q-point with its ground state (20 atoms, 2 k-points, 956 empty bands, 150 eV screening cutoff): 16 s on 16 vCPUs (Intel Xeon).", "Our DFT code, DD-RSH-CAM single point (20 atoms, 24 k-points): 48 s on 16 vCPUs (Intel Xeon).", "Our DFT code, DD-RSH-CAM's screened stand-in single point with band energies (20 atoms, 24 k-points, bands at 3 k-points): 94 s on 16 vCPUs (Intel Xeon).", "Our DFT code, r²SCAN single point (20 atoms, 54 k-points): 9 s on 4 vCPUs (Intel Xeon 6975P-C).", "Our DFT code, HSE06 single point with band energies (20 atoms, 24 k-points, bands at 3 k-points): 77 s on 16 vCPUs (Intel Xeon).", "Our DFT code, r²SCAN single point with band energies (20 atoms, 96 k-points, bands at 4 k-points): 12 s on 4 vCPUs (Intel Xeon).", "Our DFT code, r²SCAN DFPT Γ-point phonons, permittivity and Born charges with their ground state (20 atoms, 54 k-points, further k-points of its own for the field's response): 56 s on 16 vCPUs (AMD EPYC).", "pydefect, finite-size charge corrections, 37 runs: 2 to 4 s each on 4 vCPUs (AMD EPYC), summing to 88 s.", "Its runs, timed or not, include those on the perfect crystal, and the semilocal search for the defect's structures."]}}